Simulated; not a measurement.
{"formula": "Bi4FeS7", "space_group": "C2/m", "property": "Bader charges", "method": {"name": "r²SCAN, with Bader's analysis of the density", "program": "our DFT code", "known_error": "In our tests on over 100 crystals, our DFT code's and VASP's mean charges of an element differed by 0.01 e in the median, and by about 0.3 e at most, in perchlorates, where our DFT code's match a calculation with all the electrons."}, "notes": ["Sites are numbered by element in the order of the structure's list, and are given only where an element's atoms differ by 0.05 e or more.", "A Bader charge is not an oxidation state: in a salt it's usually smaller, and in an alloy it also counts how the atoms share the space.", "Our own script averages the atoms' charges, and gives any maximum of the density on a bond between two like atoms of a non-metal or metalloid to those atoms.", "The values leave out spin–orbit coupling.", "The remaining notes are on the crystal's structure and ground state.", "r²SCAN's large moments can open a gap in a chalcogenide or pnictide of Fe, Co or Ni that is really a metal, as FeSe is, though a real gap may also be over twice as wide.", "r²SCAN can choose the wrong magnetic order, or give one to a crystal that really has none."], "values": {"mean_charges_e": {"Bi": 1.37, "Fe": 1.13, "S": -0.95}, "charges_of_unlike_sites_e": {"S1": -1.0, "S2": -0.94, "S3": -0.93, "S4": -0.95}, "mean_basin_volumes_Å3": {"Bi": 22.5, "Fe": 12.1, "S": 27.4}}, "structure": {"cell": {"a": 12.75, "b": 3.985, "c": 11.936, "beta": 104.33}, "sites": [["Bi", "4i", 0.1202, 0, 0.4233], ["Bi", "4i", 0.3175, 0, 0.1563], ["Fe", "2a", 0, 0, 0], ["S", "2d", 0, 0.5, 0.5], ["S", "4i", 0.0306, 0, 0.8103], ["S", "4i", 0.2535, 0, 0.6395], ["S", "4i", 0.3534, 0, 0.9505]], "relaxed_in": "r²SCAN", "starting_structure": "a measured one from the Crystallography Open Database"}, "ground_state": {"method": "r²SCAN", "program": "our DFT code", "energy_above_hull_meV_per_atom": 31, "magnetic_order": "antiferromagnetic"}, "run_times": {"this_property": ["Our DFT code, r²SCAN single point with Bader charges (24 atoms, 80 k-points, spin-polarised): 49 s on 16 vCPUs (AMD EPYC)."]}}